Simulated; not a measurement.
{"formula": "GaAs", "space_group": "F-43m", "property": "a dopant's or impurity's charge states, levels and formation energy", "of": {"defect": "S on As's site"}, "series": ["Guests on As's site in GaAs (F-43m)", "S on As's site in different crystals"], "results": {"r²SCAN": {"method": {"name": "r²SCAN supercell at one k-point, searched from several starting structures in PBEsol, corrected for its size, and set against HSE06's band edges, with the energies of the states that are stable or nearly so from a larger supercell of 128 atoms at four k-points", "program": "VASP 6.6.1 for the supercells and the alignment of the band edges, and our DFT code for the host's permittivities, gap in HSE06 and competing phases, with our own scripts for the search, the relaxations and the size correction", "known_error": "As it's run here, 16 levels of single donors were 0.12 eV from measured ones on average, or 39% of their mean depth. It gave no value for 4 more, which may be the harder ones. The tests of the method as it's run here weren't blind: the calculation, and our rules for which values count, were refined after results on those cases had been seen, though nothing was fitted to them. With earlier builds and no larger supercell, a blind test missed our pass mark on 20 donors, whose depths were 0.15 eV from measured ones on average (75% of the mean depth). Formation energies were checked only for 8 interstitial 3d metals in Si, and were 0.43 eV (16%) from measured ones on average, and mostly too low.", "formation_energies": "They are VASP's, all lowered by 0.04 eV, which is our DFT code's difference from it on single points at a charge of +1, each with its own elements. That is because VASP's PAW files here are lighter."}, "values": {"host_band_gap_in_HSE06_eV": 1.36, "stable_charges": [1, 0], "transition_levels": [{"charges": "+1/0", "rests_on": "a hydrogen-like model with r²SCAN's band mass", "above_valence_band_eV": 1.35, "below_conduction_band_eV": 0.01, "kind": "shallow donor"}], "formation_energy_with_fermi_level_at_valence_band_top_eV": {"+1": -0.17, "0": 1.18}, "formation_energy_with_fermi_level_in_mid_gap_eV": 0.51, "growth_for_these_energies": {"favours_the_defect": "most", "chemical_potentials_from_elements_at_0_K_eV": {"S": -1.55, "As": -0.9}, "in_equilibrium_with": ["solid GaS from the Materials Project"]}}, "bader_charges": {"method": "Bader's partition of r²SCAN's density in our DFT code, on VASP's structures and spins, in units of e. They are usually much smaller than formal charges.", "by_the_cell's_charge": {"+1": {"guest": -0.94, "atom_that_it_replaces": -0.77, "nearest_neighbours": [{"element": "Ga", "count": 4, "mean_charge": 0.86, "in_the_perfect_crystal": 0.77}]}}}, "second_code": {"method": "Our DFT code repeated the stable states in r²SCAN as single points on VASP's structures and spins, with its own PAW files and its own energies of the elements. It then searched each for a lower electronic state, with the spin free and the atoms held. The structures, the band edges, any change in a larger supercell and any hydrogen-like estimate are taken from the first calculation, so those aren't checked.", "formation_energy_from_the_elements_in_mid_gap": {"VASP_eV": -0.1, "dft_eV": -0.14}, "search_by_charge": {"+1": "It found no state more than 0.05 eV lower."}}}, "HSE06": {"method": {"name": "HSE06 supercell at one k-point, with the atoms relaxed from where r²SCAN left them after a search in PBEsol, and corrected for its size, with r²SCAN's changes of energy in a larger supercell of 128 atoms at four k-points", "program": "Our DFT code, after the semilocal runs in VASP 6.6.1, with our own scripts for the search, the relaxations and the size correction", "known_error": "As it's run here, 19 levels of single donors were 0.10 eV from measured ones on average, or 32% of their mean depth. It gave no value for 1 more, which may be the harder ones. The tests of the method as it's run here weren't blind: the calculation, and our rules for which values count, were refined after results on those cases had been seen, though nothing was fitted to them. With an earlier build of VASP, no larger supercell and the atoms held, a blind test missed our pass mark on 20 donors, whose depths were 0.13 eV from measured ones on average (59% of the mean depth)."}, "values": {"host_band_gap_eV": 1.36, "stable_charges": [1, 0], "transition_levels": [{"charges": "+1/0", "rests_on": "a hydrogen-like model with r²SCAN's band mass", "above_valence_band_eV": 1.36, "below_conduction_band_eV": 0.0, "kind": "shallow donor"}]}}, "DD-RSH-CAM": {"method": {"name": "DD-RSH-CAM supercell at one k-point, with the atoms relaxed from where r²SCAN left them after a search in PBEsol, and corrected for its size, with r²SCAN's changes of energy in a larger supercell of 128 atoms at four k-points", "program": "Our DFT code, after the semilocal runs in VASP 6.6.1, with our own scripts for the search, the relaxations and the size correction", "known_error": "As it's run here, 20 levels of single donors were 0.15 eV from measured ones on average, or 50% of their mean depth, and mostly too deep. The tests of the method as it's run here weren't blind: the calculation, and our rules for which values count, were refined after results on those cases had been seen, though nothing was fitted to them. With an earlier build of VASP, no larger supercell and the atoms held, a blind test missed our pass mark on 17 donors, whose depths were 0.19 eV from measured ones on average (79% of the mean depth)."}, "values": {"host_band_gap_eV": 1.57, "stable_charges": [1, 0], "transition_levels": [{"charges": "+1/0", "rests_on": "a hydrogen-like model with r²SCAN's band mass", "above_valence_band_eV": 1.57, "below_conduction_band_eV": 0.0, "kind": "shallow donor"}]}}}, "agreement": "The functionals r²SCAN, HSE06 and DD-RSH-CAM agree that this defect can turn positive (a donor level), and that it is stable at a charge of +1 and 0. A level counts here however deep it is, and needn't dope the crystal. The one level that can be compared is (+1/0): r²SCAN, HSE06 and DD-RSH-CAM make it shallow by the same hydrogen-like model, and differ by 1% of the gap. These results aren't independent: the hybrids start from r²SCAN's structures and spins, or from each other's, and try no other charge, and r²SCAN takes HSE06's band edges.", "formation_energy_from_the_elements_in_mid_gap": {"about": "The guest comes from its element at 0 K, and any atom that it replaces returns to its own, so no compound limits their chemical potentials. The Fermi level is in the middle of HSE06's gap, and each method has its own lowest charge there. The elements have r²SCAN's structures and magnetic orders in each method, but for weak moments and moves worth under 0.05 eV, and any change that r²SCAN found in a larger supercell is added in each. Unless it's noted otherwise, the r²SCAN and rev-vdW-DF2 values are VASP's, shifted by our DFT code's difference from it on single points in r²SCAN. The HSE06 value comes from the same code and supercells as its levels, with no dispersion forces. The rev-vdW-DF2 value comes from single points in VASP on r²SCAN's structures and spins, at each charge within 0.5 eV of the lowest in r²SCAN. HSE06's and rev-vdW-DF2's formation energies haven't been checked against measurements.", "r²SCAN": {"program": "VASP, shifted towards our DFT code", "charge": 1, "energy_eV": -0.14}, "HSE06": {"program": "our DFT code", "charge": 1, "energy_eV": -0.17, "by_charge_with_fermi_level_at_valence_band_top_eV": {"+1": -0.85}}, "rev-vdW-DF2": {"program": "VASP, shifted towards our DFT code", "charge": 1, "energy_eV": -0.25}, "agreement": {"on_the_sign": "they agree", "spread_eV": 0.11, "spread_as_percent_of_the_mean_size": 59}}, "explaining_quantities": {"about": "These are for the first supercell, and the charges that came out stable, except those whose energy is only an estimate. Each functional relaxes from the last one's structure, and stops once it's predicted to gain under 8 meV more (16 in r²SCAN, after its first step), so distances may be a few hundredths of an Å off its own minimum, or still the last one's. One k-point can split bonds that should be equal, by as much as 6% for a soft centre in a narrow gap, and so a splitting of that size doesn't show a real distortion. A guest's move off its site may be false too. Orbitals are Kohn–Sham ones at the supercell's one k-point, which misses the band edges, and count from that functional's own valence-band top with no correction for the cell's charge, so they aren't transition levels. The nearest atoms needn't all be bonded.", "host_band_edges_on_r²SCAN's_structure_with_the_mean_potentials_aligned": {"r²SCAN": {"valence_band_top_eV": 0.0, "conduction_band_bottom_eV": 0.93}, "HSE06": {"valence_band_top_eV": -0.17, "conduction_band_bottom_eV": 1.19}}, "host_static_permittivity_in_r²SCAN_principal_values": [13.6, 13.6, 13.6], "r²SCAN": {"moments_and_shares": "within VASP's atomic spheres", "nearest_atoms_of_the_replaced_atom_Å": {"Ga": [2.45, 2.45, 2.45, 2.45]}, "by_charge": {"+1": {"no_atom_moved_in_this_functional": true, "nearest_atoms_Å": {"Ga": [2.46, 2.47, 2.5, 2.51]}, "guest_off_its_site_Å": 0.02, "largest_move_of_a_host_atom_Å": 0.04, "the_cell's_moment_μB": 0, "highest_filled_orbital": {"eV": -0.21, "percent_on_the_guest": 1}, "lowest_empty_orbital": {"eV": 1.54, "percent_on_the_guest": 11}}}}, "HSE06": {"moments_and_shares": "Hirshfeld's and Voronoi's, in our DFT code", "nearest_atoms_of_the_replaced_atom_Å": {"Ga": [2.45, 2.45, 2.45, 2.45]}, "by_charge": {"+1": {"no_atom_moved_in_this_functional": true, "nearest_atoms_Å": {"Ga": [2.46, 2.47, 2.5, 2.51]}, "guest_off_its_site_Å": 0.02, "largest_move_of_a_host_atom_Å": 0.04, "the_cell's_moment_μB": 0, "highest_filled_orbital": {"eV": -0.28, "percent_on_the_guest": 1}, "lowest_empty_orbital": {"eV": 1.99, "percent_on_the_guest": 10}}}}, "DD-RSH-CAM": {"moments_and_shares": "Hirshfeld's and Voronoi's, in our DFT code", "nearest_atoms_of_the_replaced_atom_Å": {"Ga": [2.45, 2.45, 2.45, 2.45]}, "by_charge": {"+1": {"no_atom_moved_in_this_functional": true, "nearest_atoms_Å": {"Ga": [2.46, 2.47, 2.5, 2.51]}, "guest_off_its_site_Å": 0.02, "largest_move_of_a_host_atom_Å": 0.04, "the_cell's_moment_μB": 0, "highest_filled_orbital": {"eV": -0.26, "percent_on_the_guest": 1}, "lowest_empty_orbital": {"eV": 2.05, "percent_on_the_guest": 10}}}}}, "structure": {"host": {"relaxed_in": "r²SCAN", "relaxed_by": "our DFT code", "cell": {"a": 5.668}, "sites": [["Ga", "4a", 0, 0, 0], ["As", "4c", 0.25, 0.25, 0.25]], "starting_structure": "a measured one from the Crystallography Open Database"}, "defect_in_r²SCAN": {"supercell_vectors_Å": [[-8.502, 0.0, 8.502], [0.0, 8.502, 8.502], [-8.502, 8.502, 0.0]], "the_16_nearest_atoms_from_the_guest_by_charge_Å": {"+1": [["Ga", -1.43, -1.41, -1.43], ["Ga", 1.43, -1.41, 1.43], ["Ga", 1.43, 1.46, -1.44], ["Ga", -1.44, 1.46, 1.44], ["As", 2.83, -2.81, -0.02], ["As", 0.01, -2.82, -2.83], ["As", -2.83, -2.81, 0.01], ["As", -0.02, -2.82, 2.83], ["As", 2.83, 0.0, -2.83], ["As", -2.83, 0.0, 2.83], ["As", 2.83, 0.03, 2.83], ["As", -2.83, 0.03, -2.83], ["As", 2.83, 2.85, 0.02], ["As", 0.02, 2.85, 2.84], ["As", -2.84, 2.85, -0.02], ["As", -0.03, 2.85, -2.84]]}}}, "notes": {"on all the methods": ["Charges from +1 to −1 were calculated, in a supercell of 54 atoms whose images lie 12.0 Å apart. There, at one mean-value k-point, away from Γ, VASP relaxed 18 defect structures with PBEsol, and then, with r²SCAN, the best at each charge that the defect held. A relaxation stops, often at its first step in the second functional, once it is predicted to gain under 4 meV more in the first or 8 meV in the second (16 after its first step), and that gain is counted. One that runs out of steps may have up to 50 meV left. The size correction (after Kumagai and Oba) uses a static permittivity of 13.6. Of the structures in PBEsol, 8 began from random distortions, at charges of +1 and 0. Where PBEsol left other forms near the best there, the lowest few were relaxed in r²SCAN too. That stage found no clearly lower state that is counted.", "At a charge of +1, it has 4 Ga at 2.46 to 2.51 Å, where As had 4 Ga at 2.45 Å.", "Only the nearest neighbours are listed, so longer bonds may be left out.", "Every value leaves out spin–orbit coupling, which in r²SCAN narrows the host's gap by 0.11 eV (11%).", "The host was relaxed with its symmetry kept. On a coarser k-mesh that both codes took, VASP's gap with the supercell's PAW files differs from our DFT code's in HSE06 by −0.016 eV (−1.2%), and in DD-RSH-CAM by −0.075 eV (−4.7%). The conduction-band bottom is set by our DFT code's gap, so depths below it from VASP's cells would change by as much against VASP's own.", "DD-RSH-CAM's share of exact exchange comes from the electronic permittivity in r²SCAN, and wasn't made self-consistent. Fitted to the screening in the random-phase approximation on r²SCAN's bands, its inverse range is 1.20 Å⁻¹.", "The search can still miss a lower structure. In 91 settled defects of a random sample, twelve further random starting structures at each charge that they held lowered the least energy at some Fermi level by over 0.1 eV in 11, in r²SCAN's first supercell. The median of those falls was 0.4 eV (17% of the gap), and the largest 1.9 eV. Counting unstable charges too, 27 of 424 states fell by over 0.1 eV. This record's values include no such further random structures.", "To scale any error here, 0.1 eV is 7.4% of this crystal's gap in HSE06. The tests and other runs of ours that the methods' notes cite mostly used earlier builds of the programs."], "on r²SCAN": ["Aligned by the mean electrostatic potential, HSE06's valence-band top lies 0.17 eV below r²SCAN's, and its conduction-band bottom 0.25 eV above r²SCAN's, whose gap is 0.93 eV with the supercell's settings. Unless it is said below, a deep level stays put while those edges move, so its depth changes by that edge's shift.", "With r²SCAN, VASP also relaxed the states that are stable or nearly so in a larger supercell, of 128 atoms whose images lie 16.0 Å apart, and corrected them likewise. That changed their energies by −0.01 eV at +1. In that cell they and the perfect crystal were last relaxed with four k-points in place of one, which by itself changed their energies by up to 0.01 eV. The results include those changes, while the structures are the first cell's. Any other charge takes the change of the nearest one that was repeated. Counting from the valence-band top, the first cell alone gave (+1/0) shallow, under 0.01 eV from the conduction-band bottom by a hydrogen-like model.", "The level (+1/0) is shallow: no deeper state of its electron was found by a search that began in PBEsol, and a hydrogen-like model with a calculated band mass of 0.072 free-electron masses binds it by under 0.01 eV.", "With the Fermi level at the valence-band top, the formation energy is 3.46 eV at a charge of −1. By these runs that charge is never stable, and in a larger cell the defect may not keep it.", "With the Fermi level less than 0.17 eV above the valence-band top its energy is below zero, so it would form until it had pushed the Fermi level back.", "The chemical potentials rest on energies at 0 K in r²SCAN, by our DFT code, of the elements, the host and any competing phases, each relaxed within its symmetry and searched for lower magnetic states in small cells. Those phases were picked from lists of known and predicted crystals by earlier calculations and learned potentials' estimates, so one may have been missed. Unmeasured cells that seem to be only the host with a little of the guest weren't counted.", "The formation energy depends only on the difference between the two chemical potentials, and other pairs may give the same."], "on HSE06": ["Our DFT code then relaxed the perfect cell and three of the defect's structures in HSE06, on the same lattice. The perfect cell's atoms hardly moved. The valence-band top is the perfect cell's highest level, moved by HSE06's step from its k-point to the true top, and the gap of 1.4 eV is HSE06's by our DFT code.", "At each structure's end our DFT code searched for a lower electronic state, with the net spin free. The atoms were held in that search, so it can miss a state that is lower only once they have moved. For the states that count it found none more than 0.03 eV lower.", "With r²SCAN, VASP also relaxed the states that are stable or nearly so in a larger supercell, of 128 atoms whose images lie 16.0 Å apart, and corrected them likewise. That changed their energies by −0.01 eV at +1. In that cell they and the perfect crystal were last relaxed with four k-points in place of one, which by itself changed their energies by up to 0.01 eV. HSE06 wasn't run in that cell, and its energies at those charges are given the same changes. Any other charge takes the change of the nearest one that was repeated.", "As the Fermi level rises through the gap, the defect's charge goes from +1 to 0. (+1/0) is shallow: no deeper state of its electron was found, and a hydrogen-like model with a calculated band mass of 0.072 free-electron masses binds it by under 0.01 eV. No negative state was found to be stable in the gap (though the crossing (+1/−1) lies only 0.46 eV inside the conduction band).", "Counting from the valence-band top, the study from r²SCAN's energies, in the same gap, has (+1/0) shallow, under 0.01 eV from the conduction-band bottom by a hydrogen-like model.", "The defect's own relaxation in HSE06 gained 0.00 eV at +1, 0.00 eV at 0 and 0.19 eV at −1.", "A shallow level's depth isn't the hybrid's own, since the model takes the mass and permittivity that the study in r²SCAN used."], "on DD-RSH-CAM": ["Our DFT code then relaxed the perfect cell and three of the defect's structures in DD-RSH-CAM, on the same lattice. The perfect cell's atoms hardly moved. The valence-band top is the perfect cell's highest level, moved by DD-RSH-CAM's step from its k-point to the true top, and the gap of 1.6 eV is DD-RSH-CAM's by our DFT code. DD-RSH-CAM's share of exact exchange falls from 100% at short range to 9% at long range, which is the inverse of the crystal's electronic permittivity, and is half way between at 0.4 Å.", "At each structure's end our DFT code searched for a lower electronic state, with the net spin free. The atoms were held in that search, so it can miss a state that is lower only once they have moved. For the states that count it found none more than 0.03 eV lower.", "With r²SCAN, VASP also relaxed the states that are stable or nearly so in a larger supercell, of 128 atoms whose images lie 16.0 Å apart, and corrected them likewise. That changed their energies by −0.01 eV at +1. In that cell they and the perfect crystal were last relaxed with four k-points in place of one, which by itself changed their energies by up to 0.01 eV. DD-RSH-CAM wasn't run in that cell, and its energies at those charges are given the same changes. Any other charge takes the change of the nearest one that was repeated.", "As the Fermi level rises through the gap, the defect's charge goes from +1 to 0. (+1/0) is shallow: no deeper state of its electron was found, and a hydrogen-like model with a calculated band mass of 0.072 free-electron masses binds it by under 0.01 eV. No negative state was found to be stable in the gap (though the crossing (+1/−1) lies only 0.26 eV inside the conduction band).", "Counting from the valence-band top, the study from r²SCAN's energies, in HSE06's gap of 1.4 eV, has (+1/0) shallow, under 0.01 eV from the conduction-band bottom by a hydrogen-like model.", "At a charge of −1 it can rearrange, but the best such structure that was found misses being stable by 0.52 eV where it comes nearest: it has 4 Ga at 2.33 to 2.66 Å, where As had 4 Ga at 2.45 Å, and lies 0.5 Å off the site, and one Ga atom has moved 1.2 Å off its site.", "The defect's own relaxation in DD-RSH-CAM gained 0.00 eV at +1, 0.00 eV at 0 and 0.19 eV at −1.", "A shallow level's depth isn't the hybrid's own, since the model takes the mass and permittivity that the study in r²SCAN used."]}, "run_times": ["HSE06 single point, with a search for lower states, in our DFT code (54 atoms): 153 s on 8 vCPUs (AMD EPYC).", "HSE06 relaxation, with a search for lower states, in our DFT code (54 atoms): 97 s on 8 vCPUs (AMD EPYC).", "HSE06 band edges of the host in our DFT code (2 atoms): 4 s on 16 vCPUs (AMD EPYC).", "HSE06 relaxation, with a search for lower states, in our DFT code, 4 runs (54 atoms): 11 to 36 s each on one H200.", "DD-RSH-CAM single point, with a search for lower states, in our DFT code (54 atoms): 197 s on 8 vCPUs (AMD EPYC).", "DD-RSH-CAM relaxation, with a search for lower states, in our DFT code (54 atoms): 93 s on 8 vCPUs (AMD EPYC).", "DD-RSH-CAM band edges of the host in our DFT code (2 atoms): 6 s on 16 vCPUs (AMD EPYC).", "DD-RSH-CAM relaxation, with a search for lower states, in our DFT code, 3 runs (54 atoms): 16 to 25 s each on one H200.", "HSE06 single point of a reference in our DFT code, 2 runs (2 to 32 atoms): 28 to 44 s each on 8 vCPUs (AMD EPYC).", "r²SCAN single point, with a search for lower states, in our DFT code, 2 runs (54 atoms): 32 to 71 s each on 8 vCPUs (AMD EPYC, Intel Xeon).", "r²SCAN single point of a reference in our DFT code, 2 runs (2 to 32 atoms): 5 to 6 s each on 8 vCPUs (AMD EPYC)."]}